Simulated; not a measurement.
{"formula": "WTe2", "space_group": "Pmn2_1", "property": "a calculation that gave no result", "of": {"calculation": "a search for hops in a learned potential", "settings": {"ion": "Te", "by": "vacancy"}}, "method": {"name": "a search for hops in a learned potential, for the crystal as relaxed in r²SCAN+rVV10", "program": "UPET 0.3.1, and the DFT code"}, "caution": "The crystal's structure or ground state is in some doubt; see the notes after the results.", "structure": {"cell": {"a": 3.5, "b": 6.278, "c": 14.383}, "sites": [["W", "2a", 0, 0.0565, 0], ["W", "2a", 0, 0.5882, 0.4853], ["Te", "2a", 0, 0.1921, 0.3914], ["Te", "2a", 0, 0.3144, 0.8481], ["Te", "2a", 0, 0.6603, 0.0938], ["Te", "2a", 0, 0.8453, 0.6371]], "relaxed_in": "r²SCAN+rVV10", "starting_structure": "a calculated one from the Materials Project"}, "ground_state": {"method": "r²SCAN+rVV10", "program": "dft", "energy_above_hull_meV_per_atom": 0, "magnetic_order": "none"}, "notes_on_the_results": {"notes": ["No barrier is given for Te by vacancies, since the search in the learned potential failed to reach the saddle of a hop that may decide the barrier, and a second search, in PET-OMat, gave no sound path either. So DFT had no sound path to calculate. The search ran in the learned potential PET-MAD, in a supercell of 48 atoms that repeats every 9.4 Å, with the crystal's lattice held. The vacancy and its saddles were then relaxed again in a cell of 288 atoms (20.1 Å), whose energies are given. In PET-MAD the perfect supercell is slightly unstable: relaxed from small random shifts, its atoms end up to 0.19 Å from their sites, and its energy falls by 2.1 meV per atom, or 0.10 eV in all. The hops are those of the distorted supercell, with one of each kind standing for the rest. The vacancy is lowest at Te1. It is 0.02 eV higher at Te3, 0.44 eV higher at Te2 and 0.44 eV higher at Te4. Energies are counted from the vacancy's lowest form. The vacancy's lowest hops are one from Te1 to Te1, of 3.50 Å along a, with its saddle at 0.84 eV; one from Te1 to Te3, of 3.52 Å, at 1.49 eV; one from Te1 to Te2, of 3.61 Å, at 1.67 eV; one from Te2 to Te2, of 3.50 Å along a, at 2.11 eV; one from Te4 to Te4, of 3.50 Å along a, at 2.13 eV. Of 24 candidate hops, 11 were followed to a saddle. As the potential relaxes them, without DFT, the hops that it followed to a saddle cross the crystal along a at 0.84 eV, which is at best an upper limit. That figure doesn't count as a value. Halfway along, and roughly relaxed by the potential in the smaller cell, one hop whose saddle wasn't reached lies at 0.80 eV. The search broke down there, so that is no result. The search was then repeated with PET-OMat as the potential. As the potential relaxes them, without DFT, the hops that it followed to a saddle cross the crystal along a at 0.91 eV, which is at best an upper limit. That figure doesn't count as a value. Halfway along, and roughly relaxed by the potential in the smaller cell, one hop whose saddle wasn't reached lies at 0.89 eV. The search broke down there, so that is no result. Its band had its highest image at 0.97 eV when given up, which is no result either. Every barrier, place, length and energy here, but the perfect crystal's, comes from structures that the learned potential relaxed and DFT didn't. Fixed settings of the search for hops, unless a run says otherwise: BFGS relaxes the defect's forms to 0.015 eV/Å or for 150 steps, whichever comes first. A band starts with 5 to 9 images between its ends, and has springs of 1 eV/Å² and the improved tangent. FIRE moves it to 0.3 eV/Å or for 25 steps, and then, with its top image climbing and looser limits for the others, to 0.04 eV/Å or for 80 steps. A band that passes a resting place is split there. A top image that hasn't settled is then moved on its own, by BFGS. A hop is given up if its ends relax to other places, if over 0.12 eV/Å is left on its top image, or if an atom jumps over 2.2 Å between images. In a larger cell BFGS relaxes each form and saddle to 0.01 eV/Å or for 110 steps, with a saddle kept from moving along its band. Any band still running 120 minutes into the search is stopped, and so is any relaxation at 180 minutes. Within one search, any second potential only recalculates the energies, with no atom moved, and its figures aren't given here.", "The remaining notes are on the crystal's structure and ground state.", "The ground state's bands, in r²SCAN+rVV10, touch or overlap only slightly, and that functional can close a real gap."]}, "run_times": {"this_calculation": ["The learned potential PET-MAD, relaxations and nudged elastic bands for a vacancy's hops (47 atoms, at least 11 paths, minima and saddles relaxed again with 287 atoms): 11 min on 16 vCPUs (AMD EPYC).", "The learned potential PET-OMat, relaxations and nudged elastic bands for a vacancy's hops (47 atoms, at least 14 paths, minima and saddles relaxed again with 287 atoms): 9.2 min on 16 vCPUs (Intel Xeon).", "Together these used 5.4 vCPU-hours."]}}